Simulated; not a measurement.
{"formula": "Cs2TiBr4", "space_group": "I4/mmm", "property": "relaxed structure and formation energy", "method": {"name": "r²SCAN+U+rVV10 (U = 1.4 eV on Ti)", "program": "dft", "known_error": "On oxides and halides with a U in our tests, it missed measured formation enthalpies by 0.03 eV per atom and volumes by 2% on average. Its competing phases and elements may have used any of our builds. Put on one zero, their energies agreed within 0.13 meV per atom in nine of ten, but about one magnetic run in fifty ended in another state."}, "notes": ["A learned potential took the relaxation's first steps, and DFT finished it. No distortion of lower symmetry was looked for, except any that an order of spins or orbitals brings, so the crystal may be unstable against one.", "The hull is built from a list of measured and predicted phases of these elements, in the same method. Most of those were relaxed by a learned potential and then loosely by DFT, which in a few left the potential's cell as it was.", "The energies of the metals with a U, and of O₂, F₂ and Cl₂, each have a shift that is fitted to measured formation enthalpies.", "A label such as Br1 counts that element's sites, in the structure's order.", "The formation energy is relative to bcc Cs, Ti's fitted energy and solid Br₂.", "Our list of phases has no other structure of this formula, so none was compared.", "Its gap is called direct or indirect in the zone of the magnetic cell, which is twice as large as the crystal's primitive cell and folds its bands.", "In our tests on five chlorides and bromides, the gap in r²SCAN with a U was up to 1.5 eV too narrow.", "r²SCAN+U+rVV10 can choose the wrong magnetic order, or give one to a crystal that really has none."], "caution": "Some of these results are doubtful; see the notes after them.", "structure": {"cell": {"a": 5.399, "c": 17.618}, "sites": [["Cs", "4e", 0, 0, 0.3579], ["Ti", "2a", 0, 0, 0], ["Br", "4c", 0, 0.5, 0], ["Br", "4e", 0, 0, 0.1547]], "relaxed_in": "r²SCAN+U+rVV10 (U = 1.4 eV on Ti)", "before_relaxation": {"source": "a calculated one from the Alexandria database", "space_group": "I4/mmm", "cell": {"a": 5.389, "c": 18.067}, "sites": [["Cs", "4e", 0, 0, 0.3563], ["Ti", "2a", 0, 0, 0], ["Br", "4c", 0, 0.5, 0], ["Br", "4e", 0, 0, 0.1514]]}}, "values": {"formation_energy_eV_per_atom": -1.825, "energy_above_hull_meV_per_atom": 17, "band_gap_eV": 2.12, "gap_is_direct": false, "least_direct_gap_eV": 2.2, "density_g_per_cm3": 4.09, "volume_Å3_per_atom": 36.69, "magnetic_order": "antiferromagnetic", "kind_of_order_is_decided_in_this_method": true, "net_moment_μB_per_formula_unit": 0.0, "dimensions_of_bonding": 3, "is_polar": false, "nearest_neighbours_Å": {"Ti–Br": 2.7, "Cs–Br": 3.58}, "neighbours": {"Cs": "9 Br (1 at 3.58, 4 at 3.68 and 4 at 3.82 Å)", "Ti": "6 Br (4 at 2.70 and 2 at 2.73 Å) [TiBr₆ octahedron]", "Br1": "2 Ti at 2.70 Å (180° apart) and 4 Cs at 3.68 Å", "Br2": "1 Ti at 2.73 Å and 5 Cs (1 at 3.58 and 4 at 3.82 Å)"}, "lowest_mixture_of_other_formulas": [{"formula": "CsTiBr3", "space_group": "P6_3/mmc", "share_of_atoms": 0.714, "formation_energy_eV_per_atom": -1.755, "structure_is_from": "the Materials Project"}, {"formula": "CsBr", "space_group": "Pm-3m", "share_of_atoms": 0.286, "formation_energy_eV_per_atom": -2.06, "structure_is_from": "the Materials Project"}], "energy_above_that_mixture_meV_per_atom": 17}, "notes_on_the_results": {"notes": ["Through its 6 Br, Ti shares corners with 4 Ti (Ti–Br–Ti 180°). That count leaves out Cs.", "Occupations of the d shells' natural orbitals, out of 1 for each spin, with U = 1.4 eV on Ti: Ti, majority 0.99 × 2, 0.14, 0.13, 0.05 and minority 0.12, 0.11, 0.04 × 3.", "The electrons with a U may settle in several states, and this is the lowest that a search found in this cell. The orbitals with a U have less symmetry than the starting structure, and the atoms were free to follow."]}, "run_times": {"relaxation_and_ground_state": ["The learned potential PET-MAD, first guess at the structure, which DFT may not use (7 atoms): 9 s on 4 vCPUs (AMD EPYC).", "r²SCAN+U+rVV10 single point, 10 runs: from 10 s (7 atoms, 36 k-points, light settings) to 25 s (7 atoms, 36 k-points, spin-polarised) on 4 vCPUs (Intel Xeon), summing to 3.0 min.", "r²SCAN+U+rVV10 single point, 2 runs (14 atoms, 24 k-points, spin-polarised, light settings): 7 to 19 s each on 16 vCPUs.", "r²SCAN+U+rVV10 search for the lowest filling of the orbitals, 3 runs (spin-polarised, light settings): from 50 s (14 atoms, 6 k-points) to 2.4 min (7 atoms, 9 k-points) on 4 vCPUs (Intel Xeon), summing to 5.7 min.", "r²SCAN+U+rVV10 relaxation (7 atoms, 36 k-points, spin-polarised, 9 steps): 72 s on 4 vCPUs (Intel Xeon).", "r²SCAN+U+rVV10 relaxation, 4 runs (spin-polarised): from 11 s (7 atoms, 36 k-points, 2 steps) to 24 s (14 atoms, 72 k-points, 3 steps) on 16 vCPUs (Intel Xeon), summing to 64 s.", "r²SCAN+U+rVV10 single point with band energies, 2 runs (14 atoms, 72 k-points, spin-polarised): 28 s (bands at 20 k-points) and 47 s (bands at 75 k-points) on 16 vCPUs (Intel Xeon).", "Together these used 84 vCPU-minutes."]}}